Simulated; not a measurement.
{"formula": "Sr2Pd3ZnGe4", "space_group": "P-4m2", "property": "orbital make-up of the electronic states", "method": {"name": "r²SCAN, with Löwdin's projections of the states", "program": "our DFT code", "known_error": "In our tests on 61 crystals, our DFT code and VASP agreed within 0.05 eV on a centre and 1 point on a share nine times in ten, but another choice of orbitals often changes a share by 10 to 60% of itself, and typically moves a centre by 0.1 eV, or by 0.3 for an early metal's d and 0.7 for a metal's p."}, "notes": ["Our DFT code projects the states on free atoms' orbitals, made orthogonal by Löwdin's method, and our own script averages over energy, so counts and shares are approximate.", "A shell's centre is the mean energy of the middle 80% of its filled states, over all its element's atoms, and its marks are the means around their 10% and 90% points. Its count includes its share of the bonds, so a formally empty shell has one too.", "In our tests against measurement (in arXiv:1505.05245 and arXiv:2007.11150), r²SCAN put the d states of Zn and Cd 1.6 to 3.2 eV too high.", "Energies are from the Fermi level, and states are counted down to −12 eV, or −17 for Zn 3d, Ge 4s and Ge 4p. A shell may have gaps between its marks, so its centre is a mean and needn't be a level. Weight in a distant band can pull a mark far out, and the centre too.", "Densities of states are of both spins, and are converged to about 5%, except beside narrow peaks and in dips. Those at the Fermi level are averaged over about 0.1 eV, so beside a steep edge they take in its tail.", "The rest of the states lies in shells that aren't named, such as most elements' outer s, or in no orbital, as between the atoms. Most metals' empty p shells aren't projected on, so their neighbours' counts and shares take in part of that weight.", "The empty d shell of Sr is projected on for the shares, and not for the counts.", "The d shell of Sr is wide enough to take in part of the neighbours' states, so its weight at the Fermi level can be too high."], "structure": {"cell": {"a": 4.374, "c": 10.367}, "sites": [["Sr", "2g", 0, 0.5, 0.2504], ["Pd", "1a", 0, 0, 0], ["Pd", "2g", 0, 0.5, 0.6239], ["Zn", "1b", 0.5, 0.5, 0], ["Ge", "1c", 0.5, 0.5, 0.5], ["Ge", "1d", 0, 0, 0.5], ["Ge", "2g", 0, 0.5, 0.8687]], "relaxed_in": "r²SCAN", "starting_structure": "a calculated one from the Alexandria database"}, "values": {"filled_shells": {"Pd 4d": {"electrons_per_atom": 9.3, "centre_eV": -3.5, "lower_mark_eV": -5.0, "upper_mark_eV": -1.8}, "Zn 3d": {"electrons_per_atom": 10.0, "centre_eV": -7.45, "lower_mark_eV": -7.7, "upper_mark_eV": -7.2}, "Ge 4s": {"electrons_per_atom": 1.6, "centre_eV": -8.57, "lower_mark_eV": -10.3, "upper_mark_eV": -2.5}, "Ge 4p": {"electrons_per_atom": 3.2, "centre_eV": -2.85, "lower_mark_eV": -5.7, "upper_mark_eV": -0.5}}, "states_at_the_fermi_level_per_eV_per_atom": 0.44, "mean_states_per_eV_per_atom_in_ranges_from_the_fermi_level": {"−1.5 to 0 eV": 0.5, "−0.3 to 0 eV": 0.44, "0 to 0.3 eV": 0.41, "0 to 1.5 eV": 0.33}, "shares_at_the_fermi_level_percent": {"Ge 4p": 49, "Pd 4d": 20, "Sr 4d": 18, "Ge 4s": 6, "the rest": 7}, "states_at_the_fermi_level_per_eV_per_atom_of_its_element": {"Sr 4d": 0.4, "Pd 4d": 0.29, "Zn 3d": 0.017, "Ge 4s": 0.061, "Ge 4p": 0.54}}, "ground_state": {"method": "r²SCAN", "program": "our DFT code", "energy_above_hull_meV_per_atom": 33, "magnetic_order": "none"}, "notes_on_the_results": {"notes": ["Within 1.5 eV of the Fermi level the density of states, per eV and atom and averaged over about 0.1 eV, is highest (0.59) at the lower end of that range. Within 1.5 eV of the Fermi level it is lowest (0.27) at +1.20 eV."]}, "run_times": {"this_property": ["Our DFT code, r²SCAN single point with density of states, 2 runs (10 atoms, 256 k-points, 1,575-point k-mesh for the density of states): 30 to 31 s each on 16 vCPUs (AMD EPYC).", "Of these, the runs added for the analysis of the shells (methods run: r²SCAN) used 8.0 vCPU-minutes.", "Of these, the runs added for the analysis of the Fermi level (methods run: r²SCAN) used 8.3 vCPU-minutes.", "A calculation may also rest on runs that weren't added for it."]}}